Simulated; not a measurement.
{"formula": "Cs2NaUCl6", "space_group": "Fm-3m", "property": "electronic permittivity and Born charges", "method": {"name": "HSE06 perturbation theory, with the ions held, on the structure from r²SCAN+U (U = 1 eV on uranium), in its magnetic order", "program": "dft", "known_error": "In our tests of HSE06 on 15 magnetic insulators, beside four in which it gave no value or didn't finish, the electronic permittivity was typically 6% from the measured one, and no crystal's mean error was much over 10%, except in two compounds of Eu, whose values were 20 and 51% too high."}, "notes": ["The indices and the reflectance, at normal incidence, hold well below the gap and above the vibrations, and the polarisability is by Clausius and Mossotti's relation.", "Tensors have x along a and y in the plane of a and b, and a Born tensor is that of the atom at its site's listed position, with a row for each direction of the field.", "The values leave out spin–orbit coupling.", "The remaining notes are on the crystal's structure and ground state.", "The ground state's moments on uranium are the spins alone, without the orbital moments that spin–orbit coupling brings. The real moments on uranium, and their order, may be quite different, or they may vanish.", "In our tests on UO₂, CeO₂ and CeF₃, the gap in r²SCAN+U was about 1 to 3 eV too narrow (against the measured gaps in Chen and Kaltsoyannis, J. Phys. Chem. C 126, 11426, 2022; Lukens et al., Chemical Science, 2023; and Itoh et al., Journal of Luminescence, 2009).", "With spin–orbit coupling a gap in r²SCAN+U is usually too narrow, so it needn't be nearer the real one than the gap without.", "r²SCAN+U can choose the wrong magnetic order, or give one to a crystal that really has none."], "caution": "Some of these results are doubtful; see the notes after them.", "structure": {"cell": {"a": 10.972}, "sites": [["Cs", "8c", 0.25, 0.25, 0.25], ["Na", "4a", 0, 0, 0], ["U", "4b", 0.5, 0.5, 0.5], ["Cl", "24e", 0.2495, 0, 0]], "relaxed_in": "r²SCAN+U (U = 1 eV on uranium)", "starting_structure": "a calculated one from the Materials Project"}, "values": {"electronic_permittivity": 2.65, "refractive_index": 1.63, "principal_refractive_indices": [1.627, 1.627, 1.627], "birefringence": 0.0, "reflectance_below_the_gap": 0.057, "electronic_polarisability_Å3_per_formula_unit": 27.9, "electronic_permittivity_tensor": [[2.65, 0, 0], [0, 2.65, 0], [0, 0, 2.65]], "born_charges_e": [{"site": "Cs", "mean": 1.31}, {"site": "Na", "mean": 1.32}, {"site": "U", "mean": 3.33}, {"site": "Cl", "mean": -1.21, "tensor": [[-1.92, 0, 0], [0, -0.86, 0], [0, 0, -0.86]]}]}, "ground_state": {"method": "r²SCAN+U", "program": "dft", "energy_above_hull_meV_per_atom": 0, "magnetic_order": "ferromagnetic", "kind_of_order_is_decided_in_this_method": false}, "notes_on_the_results": {"notes": ["The structure's stability wasn't tested in HSE06. In r²SCAN+U a vibration at Γ is imaginary, at 27i cm⁻¹.", "The remaining notes are on the crystal's structure and ground state.", "The magnetic order is undecided, since the lowest states are too close to rank with confidence. The spins lie 7.8 Å or more apart and hardly couple, so they would be paramagnetic at all but the lowest temperatures.", "The gap depends on the order: in r²SCAN+U and on the same k-points, another state, with opposed spins and no net moment, has a gap that is 0.11 eV wider."]}, "run_times": {"this_property": ["HSE06 single point (10 atoms, 16 k-points, spin-polarised): 26 s on 16 vCPUs (AMD EPYC).", "HSE06 DFPT permittivity and Born charges with their ground state (10 atoms, 16 k-points, spin-polarised): 2.2 min on 32 vCPUs (Intel Xeon).", "Together these used 76 vCPU-minutes."]}}